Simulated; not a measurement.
{"formula": "InGa2Al", "space_group": "P4/mmm", "property": "orbital make-up of the electronic states", "method": {"name": "r²SCAN, with Löwdin's projections of the states", "program": "our DFT code", "known_error": "In our tests on 61 crystals, our DFT code and VASP agreed within 0.05 eV on a centre and 1 point on a share nine times in ten, but another choice of orbitals often changes a share by 10 to 60% of itself, and typically moves a centre by 0.1 eV, or by 0.3 for an early metal's d and 0.7 for a metal's p."}, "notes": ["Our DFT code projects the states on free atoms' orbitals, made orthogonal by Löwdin's method, and our own script averages over energy, so counts and shares are approximate.", "A shell's centre is the mean energy of the middle 80% of its filled states, over all its element's atoms, and its marks are the means around their 10% and 90% points. Its count includes its share of the bonds, so a formally empty shell has one too.", "Energies are from the Fermi level, and states are counted down to −17 eV. A shell may have gaps between its marks, so its centre is a mean and needn't be a level. Weight in a distant band can pull a mark far out, and the centre too.", "Densities of states are of both spins, and are converged to about 5%, except beside narrow peaks and in dips. Those at the Fermi level are averaged over about 0.1 eV, so beside a steep edge they take in its tail.", "The rest of the states lies in shells that aren't named, such as most elements' outer s, or in no orbital, as between the atoms.", "These states are calculated without spin–orbit coupling, which would split In 5p."], "values": {"filled_shells": {"In 5s": {"electrons_per_atom": 1.2, "centre_eV": -4.6, "lower_mark_eV": -9.0, "upper_mark_eV": -0.9}, "In 5p": {"electrons_per_atom": 1.7, "centre_eV": -4.21, "lower_mark_eV": -9.0, "upper_mark_eV": -0.7}, "Ga 4s": {"electrons_per_atom": 1.3, "centre_eV": -5.21, "lower_mark_eV": -9.7, "upper_mark_eV": -1.0}, "Ga 4p": {"electrons_per_atom": 1.9, "centre_eV": -4.05, "lower_mark_eV": -8.8, "upper_mark_eV": -0.7}, "Al 3p": {"electrons_per_atom": 1.9, "centre_eV": -4.88, "lower_mark_eV": -9.4, "upper_mark_eV": -0.9}}, "states_at_the_fermi_level_per_eV_per_atom": 0.41, "mean_states_per_eV_per_atom_in_ranges_from_the_fermi_level": {"−1.5 to 0 eV": 0.37, "−0.3 to 0 eV": 0.39, "0 to 0.3 eV": 0.43, "0 to 1.5 eV": 0.42}, "shares_at_the_fermi_level_percent": {"Ga 4p": 36, "In 5p": 17, "Ga 4s": 14, "Al 3p": 13, "In 5s": 9, "the rest": 11}, "states_at_the_fermi_level_per_eV_per_atom_of_its_element": {"In 5s": 0.14, "In 5p": 0.28, "Ga 4s": 0.12, "Ga 4p": 0.3, "Al 3p": 0.22}}, "structure": {"cell": {"a": 3.031, "c": 8.491}, "sites": [["In", "1a", 0, 0, 0], ["Ga", "2h", 0.5, 0.5, 0.2826], ["Al", "1b", 0, 0, 0.5]], "relaxed_in": "r²SCAN", "starting_structure": "a calculated one from the Alexandria database"}, "ground_state": {"method": "r²SCAN", "program": "our DFT code", "energy_above_hull_meV_per_atom": 119, "magnetic_order": "none"}, "notes_on_the_results": {"notes": ["Within 1.5 eV of the Fermi level the density of states, per eV and atom and averaged over about 0.1 eV, is highest (0.46) at the upper end of that range. Within 1.5 eV of the Fermi level it is lowest (0.33) at −0.45 eV."]}, "run_times": {"this_property": ["Our DFT code, r²SCAN single point with density of states (4 atoms, 720 k-points, 3,872-point k-mesh for the density of states): 17 s on 4 vCPUs (AMD EPYC)."]}}